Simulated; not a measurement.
{"subject": "Segregation of Ar to the coincidence interface of Mo(110) with Al-terminated α-Al2O3(0001)", "series": ["Guests at the coincidence interface of Mo(110) with Al-terminated α-Al2O3(0001), in which the guest changes", "Ar at the interfaces of Mo (bcc), in which the other material or the faces that meet changes"], "method": "Plane-wave PAW r²SCAN, at a cutoff of 540 eV, with no spin–orbit coupling, zero-point energy or entropy. The periodic cell has 150 sites and one guest for every 0.77 nm² of the interface, 8.2 Å from its images. Its size is fixed, and its second interface, whose atoms are held, is 13.8 Å away across the Mo. The learned potential PET-MAD proposed forms at the interface from 86 starts. r²SCAN relaxed 8 of those forms, mostly the likeliest to be lowest. The perfect crystal, in a cell of 128 sites, was searched likewise. The starts had the guest both on sites and in holes, and an atom that it replaces goes to the perfect crystal. A guest beside a vacancy wasn't tried, and a large one may lie lower there. Nor was it tried on the sites of the Al2O3 or inside that, where it may lie lower. Relaxations ran to 0.015 eV/Å, looser than the program's default, on 5 k-points with a Gaussian smearing of 0.25 eV. Each energy is a single point on 31 k-points, at a smearing of 0.15 eV, with a search for lower electronic states, extrapolated to no smearing. In those the program solves a few k-points and interpolates to the rest, which isn't its default, and the search's trials take a coarser mesh. The other cells' meshes are about as dense. The other methods are such single points on r²SCAN's lowest structures, scaled to their own volume of Mo: PBEsol (510 eV, lengths × 0.9932) and RPBE (510 eV, lengths × 1.008). Neighbours are an element's atoms up to 1.25 times as far as its nearest. A segregation energy is a form's energy less that of the guest's lowest form in the perfect crystal, so a negative one means that the interface binds it. Whether the guest would dissolve or precipitate isn't tested.", "known_errors": "In our tests on 6 cases at interfaces, twice the area moved the lowest segregation energy by 0.04 eV on average (8% of the mean size, and at most 0.11 eV), and the change in the work of separation by 0.07 eV on average (8% of the mean size, and at most 0.18 eV). Harder searches on other potentials found a form over 0.05 eV lower, in the bulk or at the interface, in none of 20 random cases, and on the faces in 4 of 20. None of those tests had a compound wire or SiO2. ", "lab_check": "Too few measurements could be compared to pass or fail our segregation energies at interfaces. Against the only one, a loosely measured enthalpy at Al's interface with Al₂O₃, r²SCAN bound the guest too weakly, by 57% of the measured size.", "clean_interface": {"method": "r²SCAN", "surface_cells_of_wire_and_partner": [11, 4], "angle_between_their_shortest_lattice_vectors_deg": 7.1, "wire_strain_percent": 0, "partner_principal_strains_percent": [2.4, -3.9], "wire_thickness_A": 13.8, "partner_thickness_A": 10.2, "wire_atoms_in_a_full_layer": 11, "wire_atoms_added_at_the_interface": 4, "wires_outer_layers": [{"atoms": 4, "spacing_from_the_partners_first_layer_A": 0.72}, {"atoms": 11, "spacing_from_the_partners_first_layer_A": 2.68}], "pairs_across_the_interface": {"Mo-Al": {"shortest_A": 2.71, "within_3.3_A": {"pairs_per_nm2": 31.1, "mean_A": 3.03}}, "Mo-O": {"shortest_A": 1.98, "within_2.64_A": {"pairs_per_nm2": 14.2, "mean_A": 2.2}}}, "work_of_separation_J_m2": 2.13, "parted_face": "The faces keep the interface's own arrangement or number of atoms, so they aren't both perfect.", "work_of_adhesion_against_a_perfect_face_J_m2": 1.45, "work_of_parting_one_layer_within_the_wire_J_m2": 5.92, "found_by": "learned potentials' searches over translations and the number of the wire's atoms, with the lowest forms relaxed in r²SCAN. The orientation and termination were chosen, and the interface was kept sharp.", "works_between_the_materials": "They're of this form in a slab with the oxide's far face bare, since a second interface raises them."}, "doubts": ["Some of these results are doubtful; see the notes after them."], "in_the_perfect_crystal": [{"form": "in place of Mo", "r²SCAN": {"site_without_the_guest": {"neighbours": "14 Mo at a mean 2.91 Å", "Voronoi_volume_A3": 15.6}, "guest_to_neighbours_A": {"Mo": [2.77, 2.77, 2.77, 2.77, 2.78, 2.78, 2.78, 2.78, 3.2, 3.2, 3.2, 3.2, 3.2, 3.2]}, "guest_Voronoi_volume_A3": 16.4, "largest_move_of_the_host_A": 0.05, "guest_Bader_charge_e": -0.3}}], "at_the_interface": [{"form": "interstitial, 0.1 Å from the plane, towards the Al2O3", "such_places_per_nm2": 1.3, "note": "The guest or the wire has displaced an atom of the other material, so the interface is no longer sharp.", "r²SCAN": {"nearest_site_of_the_clean_cell_A": 1.85, "guest_to_neighbours_A": {"O": [2.33, 2.65, 2.87], "Mo": [2.36, 2.63, 2.94], "Al": [2.94, 3.11, 3.44, 3.47]}, "guest_Voronoi_volume_A3": 18.1, "largest_move_of_the_host_A": 1.59, "guest_Bader_charge_e": -0.1, "segregation_energy_eV": -4.92}}, {"form": "interstitial, 0.2 Å from the plane, towards the Al2O3", "such_places_per_nm2": 1.3, "r²SCAN": {"nearest_site_of_the_clean_cell_A": 2.16, "guest_to_neighbours_A": {"Mo": [2.41, 2.46], "O": [2.46, 2.51, 2.78, 3.01], "Al": [2.55, 2.86, 3.16]}, "guest_Voronoi_volume_A3": 16.2, "largest_move_of_the_host_A": 0.35, "guest_Bader_charge_e": -0.18, "segregation_energy_eV": -4.23}}, {"form": "in place of Mo, on the plane", "such_places_per_nm2": 1.3, "r²SCAN": {"site_without_the_guest": {"neighbours": "3 O at a mean 2.23 Å, 5 Mo at a mean 2.74 Å and 4 Al at a mean 3.03 Å", "Voronoi_volume_A3": 13.7}, "guest_off_that_site_A": 1.05, "guest_to_neighbours_A": {"O": [2.38, 2.55, 2.65], "Mo": [2.45, 2.47, 2.79], "Al": [2.91, 3.08, 3.15, 3.25]}, "guest_Voronoi_volume_A3": 16.9, "largest_move_of_the_host_A": 0.28, "guest_Bader_charge_e": -0.11, "segregation_energy_eV": -4.07}}, {"form": "in place of Mo, 0.4 Å from the plane", "such_places_per_nm2": 1.3, "r²SCAN": {"site_without_the_guest": {"neighbours": "11 Mo at a mean 2.89 Å and 1 Al at a mean 3.07 Å", "Voronoi_volume_A3": 17.7}, "guest_off_that_site_A": 1.4, "guest_to_neighbours_A": {"Al": [2.55], "Mo": [2.58, 2.99, 3.09, 3.15], "O": [2.83, 2.84, 2.98]}, "guest_Voronoi_volume_A3": 20.9, "largest_move_of_the_host_A": 0.33, "guest_Bader_charge_e": -0.16, "segregation_energy_eV": -3.96}}, {"form": "in place of Mo, 0.4 Å from the plane (the roomiest site)", "such_places_per_nm2": 1.3, "r²SCAN": {"site_without_the_guest": {"neighbours": "11 Mo at a mean 2.89 Å, 1 Al at a mean 3.18 Å and 4 O at a mean 4.09 Å", "Voronoi_volume_A3": 17.9}, "guest_off_that_site_A": 1.39, "guest_to_neighbours_A": {"Mo": [2.58, 2.58, 2.79], "O": [2.8, 2.87, 2.99], "Al": [3.01, 3.11, 3.28, 3.35]}, "guest_Voronoi_volume_A3": 20.3, "largest_move_of_the_host_A": 0.26, "guest_Bader_charge_e": -0.15, "segregation_energy_eV": -3.5}}, {"form": "interstitial, on the plane", "such_places_per_nm2": 1.3, "r²SCAN": {"nearest_site_of_the_clean_cell_A": 2.12, "guest_to_neighbours_A": {"O": [2.37, 2.48, 2.91], "Mo": [2.42, 2.43, 2.89, 2.94], "Al": [2.57, 2.74, 2.92, 3.09]}, "guest_Voronoi_volume_A3": 14.8, "largest_move_of_the_host_A": 0.32, "guest_Bader_charge_e": -0.25, "segregation_energy_eV": -3.34}}, {"form": "in place of Mo, 0.3 Å from the plane, towards the Al2O3 (the tightest site)", "such_places_per_nm2": 1.3, "r²SCAN": {"site_without_the_guest": {"neighbours": "3 O at a mean 2.22 Å, 6 Mo at a mean 2.71 Å and 4 Al at a mean 2.88 Å", "Voronoi_volume_A3": 12.4}, "guest_off_that_site_A": 0.5, "guest_to_neighbours_A": {"O": [2.42, 2.55, 2.72], "Mo": [2.46, 2.47, 2.49, 3.03], "Al": [2.83, 2.89, 2.94, 3.35]}, "guest_Voronoi_volume_A3": 14.8, "largest_move_of_the_host_A": 0.66, "guest_Bader_charge_e": -0.2, "segregation_energy_eV": -2.61}}], "lowest_form": {"segregation_energy_eV": {"r²SCAN": -4.23, "PBEsol": -3.56, "RPBE": -3.53}, "agreement": "The methods agree on the sign. In r²SCAN, PBEsol and RPBE the interface binds the guest. They span 0.70 eV, or 17% of the largest."}, "cohesion": {"method": "The cell is parted between its two materials by 13 Å of vacuum, with a dipole correction, and relaxed. The change in the work of separation is the guest's energy on the faces less that in its lowest form at the interface (Rice and Wang's measure), so a positive one strengthens it and a negative one embrittles it. This is ideal brittle parting, with no plasticity, and it matters only as far as the guest gathers there. r²SCAN relaxed 4 of the potential's forms on the faces. Places that would also send a loosely bound Mo atom of the face to the perfect crystal aren't counted. The two materials stay joined at the cell's second interface.", "lab_check": "This sort missed its lab check, of the sign of a guest's effect on adhesion. With the guest in the lowest form that counted on either face, r²SCAN (in some cases r²SCAN+rVV10) had the right sign in 12 of 13 cases where it lowers a measured adhesion, and in 6 of 11 where it raises one (3 of 11 before we found values on oxides' faces unsound, and stopped counting them). With the guest kept on the wire's face those were 9 of 13 and 9 of 11. Most of the measurements are loose, and a bare face can be far more reactive than a real one.", "with_the_guest_on_the_face_of_the_wire": {"form": "added, 2.3 Å beyond the outermost plane of the face of Mo, which is only of adatoms", "r²SCAN": {"guest_to_neighbours_A": {"Mo": [2.95]}, "largest_move_of_the_host_A": 0.02, "guest_Bader_charge_e": -0.03, "change_in_work_function_eV": -0.22, "segregation_energy_eV": -8.63}, "change_in_work_of_separation_eV_per_guest": {"r²SCAN": -4.4, "PBEsol": -4.36, "RPBE": -4.85}, "at_this_coverage": {"r²SCAN": {"J_m2": -0.91, "percent_of_the_clean_work": -42.9}}, "agreement": "The methods agree on the sign. In r²SCAN, PBEsol and RPBE it lowers the work of this parting, which may not be the easiest. They span 0.49 eV, or 10% of the largest."}, "with_the_guest_on_the_face_of_the_other_material": "No value is given. In this cell a guest there can trade electrons with the wire, through the second interface, which it couldn't once they were parted. "}, "structure": {"about": "The lowest form at the interface, relaxed in r²SCAN, in Å, from the guest outwards. The interface is normal to z.", "cell": [[6.367, 5.145, 0.0], [-5.457, 7.718, 0.0], [0.177, 0.092, 24.071]], "atoms": "Ar 0.00 0.00 0.00; Mo 1.32 -0.04 -2.01; O 0.06 1.38 2.04; Mo -1.60 0.00 -1.87; O 0.41 -1.49 1.97; Al 1.57 1.59 1.22; O -2.10 -0.36 1.79; Al -0.55 -0.16 2.80; O 2.46 0.16 1.72; Mo -2.58 -1.74 0.15; Al -0.14 -2.95 1.10; Mo 0.25 2.64 -1.82; Mo -0.64 -2.59 -1.83; Al -2.99 1.00 0.95; Mo 3.24 -1.12 0.19; Mo 2.15 -2.58 -1.76; O -2.30 2.53 1.67; Al 1.85 -1.32 3.10; O -1.85 -3.02 1.78; Mo -2.44 2.59 -1.87; Al -0.84 2.55 3.11; O 0.86 -0.02 4.05; O 2.74 -2.61 1.73; Mo 1.23 4.02 0.13; Mo 0.30 -1.27 -4.04; O 2.23 3.15 1.84; Mo 2.92 2.53 -1.87; O -0.20 3.96 1.74; Mo -0.62 1.32 -4.09; O -1.44 1.02 3.97; Al -1.66 3.98 0.64; Mo 3.97 0.05 -1.84; O -1.15 -1.54 4.03; Al -2.68 -1.86 3.15; Mo -4.19 0.05 -1.87; Mo 2.09 1.31 -4.09; O 0.61 -4.37 1.82; Al 3.95 0.56 2.74; Mo -2.43 -1.25 -4.07; O -4.63 0.70 1.72; O 0.69 3.00 4.02; O 1.33 -2.88 4.01; Mo 3.03 -1.28 -4.07; O 3.08 1.69 3.91; O 4.89 -0.66 1.84; O 3.40 -0.90 3.97; Al 1.53 1.55 4.86; Al 2.11 -4.04 2.76; Al 1.18 4.41 2.86; Mo 0.31 -5.08 -1.83; Al -0.52 -0.21 5.39; Mo -3.34 1.33 -4.06; O -3.72 -0.59 3.99; Mo -0.61 5.17 -1.86; Al -0.29 -2.95 4.89; Mo 1.21 -3.82 -4.08; Mo 1.20 3.89 -4.06; Mo -1.52 -3.83 -4.05; Al -3.01 0.93 4.86; Mo -1.54 3.88 -4.05; O -1.87 3.86 3.96; Mo 5.77 -1.24 0.14; O -3.87 2.28 3.93; O -1.01 -4.44 4.00; O 0.14 1.35 6.13; O 0.31 -1.63 6.17; Mo 1.21 0.03 -6.28; Mo -1.52 0.04 -6.26; Al -0.01 -5.70 3.07; O -2.15 -0.30 6.16; O 2.41 0.32 6.17; Al 4.02 0.43 5.38; Mo -0.62 -2.54 -6.27; Mo 0.28 2.61 -6.27; Al 4.25 -2.30 4.85; O 0.37 5.59 3.95; O -2.41 2.29 6.15; Al 1.30 4.30 5.42; Al 2.19 -4.04 5.37; Mo 2.10 -2.54 -6.26; O 2.16 2.89 6.13; O -1.69 -3.17 6.16; Mo 5.76 -1.25 -4.05; Mo -2.44 2.61 -6.28; O 2.88 -2.52 6.17; Mo 3.94 0.04 -6.27; Mo 3.01 2.61 -6.28; O 0.57 -4.19 6.18; O -0.33 4.22 6.18; Al 1.84 -1.29 7.21; Mo -4.26 0.04 -6.27; O -4.41 0.72 6.14; Al -0.87 2.60 7.18; Al 1.54 1.47 7.43; Al -2.71 -1.92 7.19; O 4.86 -0.95 6.19; Al -2.98 0.84 7.42; Al -0.27 -3.02 7.47; Mo 0.30 -5.10 -6.27; Mo -0.61 5.18 -6.27; O 0.98 -0.05 8.24; O -1.46 1.19 8.30; O -1.25 -1.75 8.31; Mo 0.29 -1.24 -8.49; Mo -0.61 1.33 -8.49; O 0.61 2.76 8.23; Mo 2.12 1.33 -8.49; O 1.26 -2.73 8.33; Al -0.62 -0.22 8.87; Mo -2.44 -1.24 -8.48; Al 4.30 -2.35 7.47; O -3.53 -0.66 8.25; O 3.03 1.79 8.35; O 3.31 -1.14 8.39; Mo 3.03 -1.24 -8.49; Mo -3.34 1.33 -8.49; Al 0.04 -5.76 7.20; O -1.64 3.87 8.37; Mo 1.20 -3.82 -8.49; O -3.92 2.09 8.30; Mo 1.20 3.91 -8.49; Mo -1.52 -3.82 -8.48; Mo -1.53 3.91 -8.48; O -0.82 -4.51 8.33; Al 3.93 0.41 8.90; Al 1.23 4.27 8.87; Al 2.17 -4.12 8.87; O 0.37 5.71 8.35; Mo 5.74 -1.24 -8.50; Mo 1.22 0.05 -10.74; Mo -1.54 0.05 -10.74; Mo 0.26 2.60 -10.66; Mo -0.63 -2.50 -10.68; Mo 2.14 -2.52 -10.69; Mo -2.43 2.63 -10.73; Mo -0.44 1.46 11.24; Mo 0.48 -1.12 11.29; Mo 3.05 2.61 -10.71; Mo -2.29 -1.15 11.16; Mo 3.95 0.05 -10.75; Mo -4.24 0.08 -10.68; Mo 2.32 1.47 11.18; Mo 3.19 -1.15 11.15; Mo -3.21 1.44 11.18; Mo 0.29 -5.11 -10.70; Mo -1.36 3.98 11.12; Mo -1.28 -3.72 11.25; Mo -0.64 5.21 -10.73; Mo 1.38 -3.67 11.37; Mo 1.37 3.99 11.45; Mo 5.94 -1.22 11.12"}, "notes_on_the_results": {"doubts": ["A form at the interface that relaxed about 0.7 eV lower isn't counted, since in it the materials mixed."]}, "run_times": ["relaxations with the learned potential PET-MAD, which propose the guest's sites, 3 runs (128 to 150 atoms): 139 to 397 s each on 16 vCPUs (AMD EPYC, Intel Xeon).", "r²SCAN relaxation, 18 runs (128 to 151 atoms): 162 to 2,177 s each on 8 vCPUs (AMD EPYC, Intel Xeon).", "r²SCAN single point, with a search for lower electronic states, in the DFT code, 2 runs (128 to 150 atoms): 38 to 55 s each on one H200.", "r²SCAN single point, with a search for lower electronic states, in the DFT code, 2 runs (128 to 150 atoms): 597 to 1,016 s each on 16 vCPUs (AMD EPYC, Intel Xeon 6975P-C).", "PBEsol stresses of the perfect crystal, for its lattice, in the DFT code (1 atoms): 5 s on 16 vCPUs (AMD EPYC).", "PBEsol single point, with a search for lower electronic states, in the DFT code (128 atoms): 313 s on 16 vCPUs (Intel Xeon).", "PBEsol single point, with a search for lower electronic states, in the DFT code, 3 runs (128 to 150 atoms): 30 to 36 s each on one H200.", "RPBE stresses of the perfect crystal, for its lattice, in the DFT code (1 atoms): 4 s on 16 vCPUs (AMD EPYC).", "RPBE single point, with a search for lower electronic states, in the DFT code (128 atoms): 257 s on 16 vCPUs (AMD EPYC).", "RPBE single point, with a search for lower electronic states, in the DFT code, 3 runs (128 to 150 atoms): 22 to 30 s each on one H200.", "r²SCAN single point, with a search for lower electronic states, in the DFT code, 9 runs (150 to 151 atoms): 40 to 68 s each on one H100.", "PBEsol single point, with a search for lower electronic states, in the DFT code, 2 runs (151 atoms): 24 to 32 s each on one H100.", "RPBE single point, with a search for lower electronic states, in the DFT code, 2 runs (151 atoms): 30 to 34 s each on one H100.", "r²SCAN relaxation (150 atoms): 20 s on one H200.", "r²SCAN relaxation, 5 runs (150 to 151 atoms): 16 to 41 s each on one H100."]}